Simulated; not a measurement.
{"formula": "Tl2ZnSnF6", "space_group": "R-3", "property": "spin–orbit splittings at the band edges", "method": {"name": "r²SCAN with spin–orbit coupling", "program": "dft", "known_error": "In our tests on 11 semiconductors with no atom heavier than tellurium, r²SCAN's split-off energies were typically 5% under the measured ones (in Carrier and Wei, arXiv:cond-mat/0403409), while its gaps are usually too narrow, and its spin splittings have had only one test against measurement (Sakano et al., arXiv:1205.3005)."}, "notes": ["The bands, and so the gap, were made self-consistent with spin–orbit coupling, with no atom moved.", "The crystal has an inversion, which with time reversal keeps every level twofold, so no band's spins are split.", "Coordinates of k are in the reciprocal axes of the conventional cell.", "The remaining notes are on the crystal's structure and ground state.", "Without spin–orbit coupling, the gap in r²SCAN of a halide of Tl or Pb is typically about 10% too narrow.", "With spin–orbit coupling a gap in r²SCAN is usually too narrow, so it needn't be nearer the real one than the gap without."], "values": {"r²SCAN_gap_without_the_coupling_eV": 2.87, "r²SCAN_gap_with_the_coupling_eV": 2.69, "valence_top_at": "zone-boundary point k = (0, 0.5, 1)", "conduction_bottom_at": "near k = (0.47, −0.24, 1.49)", "valence_spin_splitting_meV": 0, "valence_spin_splitting_coefficient_α_eV_Å": 0, "conduction_spin_splitting_meV": 0, "conduction_spin_splitting_coefficient_α_eV_Å": 0}, "structure": {"cell": {"a": 6.273, "c": 14.71}, "sites": [["Tl", "6c", 0, 0, 0.2444], ["Zn", "3a", 0, 0, 0], ["Sn", "3b", 0, 0, 0.5], ["F", "18f", 0.0336, 0.4766, 0.7481]], "relaxed_in": "r²SCAN", "starting_structure": "a calculated one from the Alexandria database"}, "ground_state": {"method": "r²SCAN", "program": "dft", "energy_above_hull_meV_per_atom": 71, "magnetic_order": "none"}, "notes_on_the_results": {"notes": ["Without the coupling, neither edge is a threefold level that lies clear of the other bands, so no split-off energy is given."]}, "run_times": {"this_property": ["r²SCAN+SOC single point with band energies (10 atoms, 4×4×4 k-mesh, with a search for the band edges over many further k-points): 12 s on 16 vCPUs (Intel Xeon)."]}}